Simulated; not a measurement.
{"formula": "LiOH", "space_group": "P4/nmm", "property": "relaxed structure and ground state", "method": {"name": "revPBE", "program": "dft", "in_general": "The crystal is relaxed with density functional theory in a plane-wave PAW code, using revPBE, a GGA functional, with spin. DFT starts from a learned potential's guess (PET-MAD or PET-OMat) where that lies near the starting structure, and from the starting structure too where the guess goes far. A few collinear magnetic orders are tried wherever a moment survives, and the relaxation keeps the starting symmetry unless such an order lowers it. All this is at 0 K, for perfectly ordered crystals, without zero-point energy, spin–orbit coupling, a Hubbard U or long-range dispersion forces."}, "caution": "Some of these results are doubtful; see the notes after them.", "structure": {"origin_choice": 2, "cell": {"a": 3.645, "c": 5.48}, "sites": [["Li", "2a", 0.75, 0.25, 0], ["O", "2c", 0.25, 0.25, 0.1531], ["H", "2c", 0.25, 0.25, 0.3295]], "relaxed_in": "revPBE", "starting_structure": "a measured one from the Crystallography Open Database", "before_relaxation": {"space_group": "P4/nmm", "origin_choice": 2, "cell": {"a": 3.546, "c": 4.334}, "sites": [["Li", "2a", 0.75, 0.25, 0], ["O", "2c", 0.25, 0.25, 0.1941], ["H", "2c", 0.25, 0.25, 0.4072]]}}, "values": {"volume_Å3_per_atom": 12.14, "density_g_per_cm3": 1.09, "formation_energy_eV_per_atom": -1.466, "band_gap_eV": 3.85, "least_direct_gap_eV": 3.85, "magnetic_order": "none"}, "measured": ["Measured at an unlisted temperature: a = 3.546 Å and c = 4.334 Å (Wyckoff, Crystal Structures, volume 1, 1963; COD 9008958). The relaxed volume is 33.6% larger. In the measured cell, the relaxed fractional coordinates put every atom but H within 0.18 Å of its measured place, and every H within 0.34 Å. A measured place of H is often rough, above all where it was found with X-rays, which hardly see H and put it too near the atom that it is bonded to. One Li atom's 4 nearest O in the measured crystal lie at a mean of 1.96 Å, and in the relaxed one the same atoms lie at a mean of 2.01 Å. Either the calculation or the measurement may be at fault, since published coordinates are often much less sure than the cell."], "notes_on_the_results": {"notes": ["Relaxed LiOH: space group P4/nmm, 6 atoms in the primitive cell, 12.14 Å³ per atom, 1.09 g/cm³", "Neighbours: Li has 4 O at 2.01 Å [LiO₄, with angles of 100 and 131°]. O has 1 H at 0.97 Å and 4 Li at 2.01 Å. H has 1 O at 0.97 Å. The shortest Li–Li distance is 2.58 Å.", "The strongest bonds, judged by their lengths, form layers, and the shortest contact between those is H–H at 3.18 Å.", "DFT ends in this structure from a learned potential's guess, which lay near the starting structure.", "Formation energy: −1.466 eV per atom, from bcc Li (space group Im-3m), O₂ molecules and H₂ molecules.", "Magnetism: no moments survive from a start with parallel spins.", "Band gap (revPBE): 3.85 eV, direct, at Γ."], "on_the_method": {"caveats": ["Its layers, chains or molecules are all but unbound in this functional, so its volume probably depends on where the relaxation stopped."]}}, "run_times": {"this_calculation": ["revPBE single point (6 atoms, 192 k-points, spin-polarised): 3 s on 4 vCPUs (AMD EPYC).", "revPBE relaxation, 3 runs (6 atoms): from 3 s (150 k-points, 2 steps) to 5 s (192 k-points, 15 steps) on 4 vCPUs (AMD EPYC), summing to 11 s.", "revPBE single point with band energies, 2 runs (6 atoms, 150 k-points): 2 s (bands at 88 k-points) and 2 s (bands at 3 k-points) on 4 vCPUs (AMD EPYC).", "Together these used 72 vCPU-seconds."]}}